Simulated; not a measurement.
{"formula": "BaAg2MgV2O8", "space_group": "P-3", "property": "band gap under pressure", "method": {"name": "r²SCAN, from cells of slightly less and more volume with the shape and atoms relaxed, at 0 K", "program": "dft", "known_error": "In our tests of r²SCAN on nine mostly stiff crystals without moments, the gap's dE/d ln V was on average 1.0 eV from the measured one and its dE/dP 7 meV per GPa, though a soft crystal's error per GPa can be many times that."}, "notes": ["The remaining notes are on the crystal's structure and ground state.", "r²SCAN puts Cu's and Ag's filled d levels too high, so such a compound's gap is typically 0.8 to 1.5 eV too narrow, and can close."], "caution": "Some of these results are doubtful; see the notes after them.", "values": {"gap_slope_with_pressure_meV_per_GPa": null, "gap_slope_with_log_volume_eV": null, "least_direct_gap_slope_with_log_volume_eV": 0.93, "hydrostatic_bulk_modulus_GPa": 90.8}, "structure": {"cell": {"a": 5.509, "c": 7.215}, "sites": [["Ag", "2d", "1/3", "2/3", 0.3175], ["Ba", "1a", 0, 0, 0], ["Mg", "1b", 0, 0, 0.5], ["V", "2d", "1/3", "2/3", 0.7489], ["O", "2d", "1/3", "2/3", 0.9815], ["O", "6g", 0.0897, 0.3331, 0.6757]], "relaxed_in": "r²SCAN", "starting_structure": "a calculated one from the Materials Cloud three-dimensional crystals database, as copied in the data set Massive Atomic Diversity"}, "ground_state": {"method": "r²SCAN", "program": "dft", "energy_above_hull_meV_per_atom": 0, "band_gap_eV": 3.26, "magnetic_order": "none"}, "notes_on_the_results": {"notes": ["With 2% less and more volume (steps of 0.02 in ln V), and the shape and atoms relaxed, the pressure changes by +1.91 and −1.73 GPa, which is a bulk modulus of 90.8 GPa. Each 1% of volume changes a by 0.25% and c by 0.50%.", "The r²SCAN gap changes by −17 meV when squeezed and by +5 meV when stretched. Those make no single slope, as the bottom of the conduction bands moves to another k-point when stretched. The squeezed side alone gives a dE/d ln V of 0.86 eV and the stretched side 0.23, and neither counts as a result.", "The least direct gap changes by −18 meV when squeezed and by +19 meV when stretched, so its dE/d ln V is 0.93 eV and its dE/dP is −10.3 meV per GPa.", "A slope of under 1 eV in the volume is within the method's error, so even its sign is unsure."]}, "run_times": {"this_property": ["r²SCAN relaxation in a fixed cell, 5 runs (14 atoms, 192 k-points): from 7 s (1 step) to 16 s (6 steps) on 16 vCPUs (AMD EPYC), summing to 60 s.", "r²SCAN single point with band energies, 3 runs (14 atoms, bands at 40 k-points): from 12 s (72 k-points) to 14 s (4×4×4 k-mesh) on 4 vCPUs (AMD EPYC), summing to 40 s.", "Together these used 19 vCPU-minutes."]}}